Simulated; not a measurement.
{"formula": "PrZn2", "space_group": "Imma", "property": "plasma frequency and Fermi velocity", "method": {"name": "r²SCAN", "program": "Our DFT code and BoltzTraP2 26.3.1", "known_error": "In our tests on 28 metals, its plasma frequencies missed the measured ones by 13% in the median and were mostly too high, most of all in the magnets Fe and FeSn, at 1.7 and 2.6 times the measured."}, "notes": ["BoltzTraP2 interpolated the bands from 1879 irreducible k-points. The sums over the Fermi surface are at 300 K, without spin–orbit coupling. The plasma frequency is Drude's, unscreened. All electrons are taken to have one mean free path λ, which isn't calculated. Correlations that make electrons heavier are left out.", "The remaining notes are on the crystal's structure and ground state.", "Pr is calculated as trivalent, with its 4f electrons held in the core, so their moment and levels are left out. Its PAW file is pslibrary's, regenerated with an added f projector that was set by agreement with VASP."], "caution": "The crystal's structure or ground state is in some doubt; see the notes after the results.", "values": {"plasma_frequency_eV": 3.78, "rms_fermi_velocity_1e5_m_per_s": 3.77, "resistivity_times_mean_free_path_1e-16_ohm_m2": 14.3, "lowest_plasma_frequency_eV": 3.62, "highest_plasma_frequency_eV": 3.96, "resistivity_times_mean_free_path_along_best_axis_1e-16_ohm_m2": 13.8, "resistivity_times_mean_free_path_along_worst_axis_1e-16_ohm_m2": 14.6}, "structure": {"cell": {"a": 4.597, "b": 7.521, "c": 7.465}, "sites": [["Pr", "4e", 0, 0.25, 0.0399], ["Zn", "8h", 0, 0.058, 0.6646]], "relaxed_in": "r²SCAN", "starting_structure": "a calculated one from the Materials Project"}, "ground_state": {"method": "r²SCAN", "program": "our DFT code", "energy_above_hull_meV_per_atom": 0, "magnetic_order_without_4f_moments": "none"}, "notes_on_the_results": {"notes": ["The plasma frequency is 3.96 eV along a, 3.75 along c and 3.62 along b, with a root mean square of 3.78.", "The resistivity times λ is 13.8 × 10⁻¹⁶ Ω m² along a, 14.4 along c and 14.6 along b, with a harmonic mean of 14.3.", "The remaining notes are on the crystal's structure and ground state.", "Only estimates put some other structures of this formula higher, so one may still be lower. They rest partly on a stored DFT result in VASP's r²SCAN, shifted by a fit to the scale of our DFT code's r²SCAN, and partly on a structure that a learned potential relaxed, and DFT didn't."]}, "run_times": {"this_property": ["Our DFT code, r²SCAN single point with band energies (6 atoms, 360 k-points, bands at 106 k-points): 9 s on 4 vCPUs (AMD EPYC).", "Our DFT code, r²SCAN single point with band energies, 6 runs (6 atoms, 360 k-points): from 8 s (bands at 320 k-points) to 19 s (bands at 1,879 k-points) on 16 vCPUs (AMD EPYC), summing to 66 s.", "BoltzTraP2, band interpolation and Boltzmann transport, 4 runs (6 atoms, 5 bands): from 5 s (106 irreducible k-points) to 18 s (1,879 irreducible k-points) on 4 vCPUs (Intel Xeon), summing to 36 s.", "Together these used 21 vCPU-minutes."]}}